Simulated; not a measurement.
{"formula": "Sn(IO3)4", "space_group": "P-1", "property": "point defect", "of": {"defect": "Cl on O's site", "site": ["O", "2i", 0.2672, 0.1377, 0.5533]}, "method": {"name": "r²SCAN+rVV10 supercell at one k-point, searched from several starting structures in PBEsol, corrected for its size, and set against HSE06's band edges", "program": "VASP 6.6.1, with our DFT code for the band edges and the permittivity, and pydefect 0.10.1 for the correction"}, "notes": ["The remaining notes are on the crystal's structure and ground state.", "The gap in r²SCAN+rVV10 is typically 20 to 30% too narrow, by our tests."], "caution": "Some of these results are doubtful; see the notes after them.", "values": {"host_band_gap_eV": 4.21, "stable_charges": [1, -1], "transition_levels": [{"charges": "+1/-1", "above_valence_band_eV": 2.57, "below_conduction_band_eV": 1.64}], "formation_energy_with_fermi_level_at_valence_band_top_eV": {"+1": -0.04, "0": 2.82, "-1": 5.09}, "formation_energy_with_fermi_level_in_mid_gap_eV": 2.06, "growth_for_these_energies": {"chemical_potentials_from_elements_at_0_K_eV": {"Cl": -1.2, "O": 0.0}, "in_equilibrium_with": ["Cl₂ gas at 1000 K and 1 bar", "solid I₂O₅ from the Materials Project"]}, "capture_of_a_carrier": {"charge_before": -1, "captures": "hole", "zero_phonon_line_eV": 2.27, "relaxation_energy_eV": 0.85, "mean_phonon_energy_meV": 49, "huang_rhys_factor": null, "classical_barrier_to_nonradiative_capture_eV": 0.59, "emission_peak_if_radiative_eV": 1.42, "emission_width_at_300_K_eV": 0.56}}, "structure": {"cell": {"a": 5.054, "b": 6.196, "c": 8.338, "alpha": 88.43, "beta": 88.81, "gamma": 89.26}, "sites": [["Sn", "1a", 0, 0, 0], ["I", "2i", 0.0142, 0.2946, 0.6544], ["I", "2i", 0.4969, 0.2293, 0.2598], ["O", "2i", 0.1435, 0.2515, 0.8605], ["O", "2i", 0.1585, 0.563, 0.6209], ["O", "2i", 0.2143, 0.0563, 0.2], ["O", "2i", 0.2672, 0.1377, 0.5533], ["O", "2i", 0.3057, 0.7996, 0.9261], ["O", "2i", 0.3479, 0.4818, 0.2094]], "relaxed_in": "r²SCAN+rVV10", "starting_structure": "a measured one from the Crystallography Open Database"}, "ground_state": {"method": "r²SCAN+rVV10", "program": "our DFT code", "energy_above_hull_meV_per_atom": 4, "magnetic_order": "none"}, "notes_on_the_results": {"notes": ["Charges from +1 to −1 were calculated, in a supercell of 68 atoms whose images lie 10.3 Å apart. There, at one mean-value k-point, away from Γ, VASP relaxed 13 defect structures with PBEsol, and then, with r²SCAN+rVV10, the best at each charge that the defect held. A relaxation stops, often at its first step in the second functional, once it is predicted to gain under 4 meV more in the first or 8 meV in the second, and that gain is counted. One that runs out of steps may have up to 50 meV left. The size correction (after Kumagai and Oba) uses a static permittivity of 8.3 to 13.5 by axis. Of three sites it is on the one that is lowest at a charge of +1, by 0.18 and 0.89 eV in PBEsol. Its other charges were started only there, and on another site its levels may differ. Of the six sites that O has, only three were calculated.", "Aligned by the mean electrostatic potential, HSE06's valence-band top lies 0.60 eV below r²SCAN+rVV10's, and its conduction-band bottom 0.29 eV above r²SCAN+rVV10's, whose gap is 3.32 eV with the supercell's settings. These values leave out spin–orbit coupling, which narrows the ground state's gap by 0.04 eV. Unless it is said below, a deep level stays put while those edges move, so its depth changes by that edge's shift.", "The level (+1/−1) takes more than one electron at once (negative U), and there the charge 0 lies 0.30 eV higher.", "At a charge of +1, it has 2 I at 2.47 to 2.96 Å and 2 O at 2.98 Å, where O had 2 I at 1.81 to 2.74 Å and 2 O at 2.73 to 3.02 Å. At a charge of −1, it has 4 I at 2.78 to 3.29 Å and 7 O at 2.96 to 3.33 Å, where O had 3 I at 1.81 to 2.97 Å and 7 O at 2.73 to 3.37 Å, and lies 0.3 Å off the site, and one I atom has moved 1.6 Å away from the defect's site.", "By these energies the crystal can't form from I₂ and O₂ at 1000 K and 1 bar (−1.06 eV for I and −1.10 eV for O), so, of the growths that its competing phases allow, the one that needs the least of those gases is taken, whether or not it is the best. These energies put the crystal 4 meV per atom above its competing phases of other formulas, which is within the functional's error, so it is taken as level with them, which narrows the chemical potentials' range or fixes them.", "At a charge of −1 the defect can capture a hole from the valence-band top, which frees 2.27 eV. The atoms then move, by 14.2 amu^½ Å in mass-weighted distance, and give 0.85 eV to phonons, so the emission peaks at 1.42 eV. Of that relaxation, 0.24 eV is the correction for the cell's size, mostly for the ions' polarisation beyond it. The motion and its forces are only those within the cell. By the forces that set off that motion, the phonons' mean energy is 49 meV, and so the Huang–Rhys factor is 17. That makes the band 0.48 eV wide at half its height in the cold, and 0.56 eV at 300 K. The two states' parabolas cross 0.59 eV up, which is the classical barrier to capture without light. Any error in HSE06's gap passes into these energies. This capture is at the level (0/−1), 2.27 eV above the valence-band top and 1.94 eV below the conduction-band bottom. That isn't among the levels above, since the state at a charge of 0 misses being stable by 0.30 eV where it comes nearest. In that state, with one unpaired electron and 72% of the atoms' spin on one I and one O, it has 3 I at 2.68 to 2.99 Å and 4 O at 2.94 to 3.11 Å, where O had 3 I at 1.81 to 2.97 Å and 4 O at 2.73 to 3.02 Å, and one I atom has moved 0.8 Å away from the defect's site. Stiff modes rule the phonons' mean energy, and far softer ones the atoms' motion, so that Huang–Rhys factor can't be trusted. The hole is taken from its band's edge, though by this method it first traps itself in this crystal, by 0.45 eV, which would lower the zero-phonon line by as much. In our tests in GaN, this method's emission peaks were 0.15 to 0.9 eV too low.", "With the Fermi level less than 0.04 eV above the valence-band top its energy is below zero, so it would form until it had pushed the Fermi level back.", "Only the nearest neighbours are listed, so longer bonds may be left out. HSE06 often makes so wide a gap too narrow, by a few tenths of an eV or, in the widest, by over 2 eV, so levels may lie further from one edge or both than is given, and one just inside the true gap may be missed. The edges' error also passes into the formation energies of charged states, and of those with a shallow or localised carrier."], "on_the_method": {"known_error": "Twenty donors' levels were 0.15 eV from measured ones on average, but the seven deeper than 0.1 eV were 0.4 off and the worst 1.4; formation energies were 0.5 eV off for Schottky and Frenkel pairs, nearly all in halides, and a like calculation of neutral oxygen vacancies was 0.8 eV off."}}, "run_times": {"this_property": ["Our DFT code, r²SCAN single point (17 atoms, 36 k-points): 15 s on 4 vCPUs (AMD EPYC).", "Our DFT code, r²SCAN single point (17 atoms, 144 k-points): 12 s on 16 vCPUs (AMD EPYC).", "Our DFT code, r²SCAN single point with band energies, 3 runs (17 atoms, 36 k-points): from 8 s (bands at 30 k-points) to 17 s (bands at 131 k-points) on 16 vCPUs (AMD EPYC), summing to 35 s.", "Our DFT code, HSE06 single point with band energies (17 atoms, 24 k-points, bands at 5 k-points): 77 s on 16 vCPUs (AMD EPYC).", "Our DFT code, r²SCAN single point with band energies (17 atoms, 72 k-points, bands at 4 k-points): 8 s on 16 vCPUs (AMD EPYC).", "Our DFT code, r²SCAN DFPT Γ-point phonons, permittivity and Born charges with their ground state (17 atoms, 36 k-points, further k-points of its own for the field's response): 36 s on 16 vCPUs (AMD EPYC).", "pydefect, finite-size charge corrections, 13 runs: 2 to 3 s each on 4 vCPUs (Intel Xeon), summing to 27 s.", "Its runs, timed or not, include those on the perfect crystal, and any on an element, but not those behind its hull of competing phases."]}}